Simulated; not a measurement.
{"material": "Au(111) on LaGaO₃(120) (orthorhombic perovskite structure)", "family": "metal films on oxides and halides", "design": {"metal": "Au(111)", "substrate": "LaGaO3(120)"}, "interface": "Au(111) on LaGaO₃(120) (orthorhombic perovskite structure)", "metal_structure": "fcc", "model": "A clean film on a clean face, at 0 K. It is strained to a common cell with at least six of its atoms to a layer, and never to a smaller one or a multiple of that, even where the two lattices match, so it usually meets the face at many different sites. The work of adhesion is the work to part them, or twice the metal's surface energy if that is less. The contact angle follows from it by the Young–Dupré equation.", "method": "r²SCAN+rVV10 with PAW at 450 eV, in the DFT code. The learned potential PET-MAD searched for the face's reconstruction and the film's placing, and DFT relaxed the lowest that it found, with the ceramic's lower half held and the film's outer layers rigid. There is no dipole correction. Each material's crystal and surface energy, and an insulator's band edges, were calculated once beforehand, and aren't among this design's timed runs.", "check_against_measurements": {"summary": "The work of adhesion was compared with published wetting, mostly read at second hand (Harding 1970, Ogino 1973, Li 1992, Gladkikh 2015, and others). Nearly all is of liquid drops, whose works were divided by 0.78, the median ratio of the liquids' measured tensions to the calculated surface energies. On 46 pairs, changes were 0.73 J/m² off, against 0.84 for predicting none, but changes of substrate alone were no better than predicting none, and Fe, Co and Ni on silica came out about 1 J/m² too low. So the least change is supported only for a change of metal. A single contact angle, fitted to all pairs, does better, at 0.60. Pairs that reacted in the laboratory were left out, though some are allowed here, such as Ti on MgO. The angle was not scored, and the height and the barrier are unchecked. Three pairs that were found later, on Y₂O₃ and BaTiO₃, were missed by 0.4 to 0.6 J/m², and leave those figures nearly as they are. Only 16 of the listed crystals were compared, so the rest are unchecked, as are films of Sb, Bi and compounds.", "properties": {"work of adhesion": {"bar": "missed, with an error in a change of 0.73 J/m² where at most 0.45 was allowed, and 73% of signs right where 80% were needed", "least_change_taken_as_resolved": "0.8 J/m²"}}, "failed": {"a work of adhesion's change between two substrates": "an error in a change of 0.68 J/m², against a bar of 0.45 and 0.60 for predicting no change"}}, "work_of_adhesion_J_per_m2": 0.82, "work_to_part_J_per_m2": 0.82, "work_to_part_before_sides_relax_J_per_m2": 1.04, "work_to_part_by_PET_MAD_J_per_m2": 0.36, "given_back_as_sides_relax_J_per_m2": {"film": 0.05, "ceramic": 0.16}, "contact_angle_degrees": 109, "metal_surface_energy_J_per_m2": 1.22, "ceramic_surface_energy_mean_of_both_faces_J_per_m2": 1.56, "first_layer_above_highest_ceramic_atom_angstrom": 2.08, "first_layer_to_nearest_ceramic_atom": {"Au–O": {"least_angstrom": 2.23, "mean_angstrom": 2.98, "film_atoms": 20, "film_atoms_near_the_least": 4, "near_means_within_angstrom": 0.35}, "Au–La": {"least_angstrom": 3.07, "mean_angstrom": 3.71, "film_atoms": 20, "film_atoms_near_the_least": 6, "near_means_within_angstrom": 0.35}, "Au–Ga": {"least_angstrom": 2.69, "mean_angstrom": 3.63, "film_atoms": 20, "film_atoms_near_the_least": 3, "near_means_within_angstrom": 0.35}}, "in_the_top_angstrom_of_a_cell_of_the_bare_face": "2 O and 1 La", "area_angstrom2": 147.9, "film_principal_strains": [0.0696, -0.0502], "angle_as_laid_between_film_shortest_in_plane_bond_and_face_shortest_repeat_degrees": 0.0, "k_mesh": [5, 1, 1], "electron_barrier_with_HSE06_edges_eV": 3.09, "ceramic_HSE06_gap_on_its_mesh_eV": 5.53, "barrier_range_over_the_middle_atoms_eV": 0.44, "barrier_definition": "The bulk's HSE06 conduction edge, lined up on the electrostatic potential at the slab's middle atoms, less the slab's r²SCAN+rVV10 Fermi level. The range is the span of those atoms' line-ups. That span is between single sites of a thin, relaxed slab, and isn't the mean's error. In 173 test designs the innermost atoms alone moved the mean by at most about 0.25 eV.", "bulk_HSE06_and_r2SCAN_edges_seconds_on_16_CPUs": 175, "crystals": ["LaGaO₃ is indexed in Pnma, with a = 5.481 Å, b = 7.755 Å, c = 5.508 Å, as DFT relaxed it. It started from the Crystallography Open Database's entry 1526869, which PET-MAD relaxed first."], "structure_relaxed_by_PET_MAD": {"cell_angstrom": [[0.0, 5.508, 0.0], [-26.856, 0.0, 0.0], [0.0, 0.0, 29.754]], "elements": ["O", "O", "O", "O", "La", "La", "O", "O", "Ga", "Ga", "Ga", "Ga", "O", "O", "La", "La", "O", "O", "O", "O", "O", "O", "O", "O", "La", "La", "O", "O", "Ga", "Ga", "Ga", "Ga", "O", "O", "La", "La", "O", "O", "O", "O", "O", "O", "O", "O", "La", "La", "O", "O", "Ga", "Ga", "Ga", "Ga", "O", "O", "La", "La", "O", "O", "O", "O", "O", "O", "O", "O", "La", "La", "O", "O", "Ga", "Ga", "Ga", "Ga", "O", "O", "La", "La", "O", "O", "O", "O", "O", "O", "O", "O", "La", "La", "O", "O", "Ga", "Ga", "Ga", "Ga", "O", "O", "La", "La", "O", "O", "O", "O", "O", "O", "O", "O", "La", "La", "O", "O", "Ga", "Ga", "Ga", "Ga", "O", "O", "La", "La", "O", "O", "O", "O", "Au", "Au", "Au", "Au", "Au", "Au", "Au", "Au", "Au", "Au", "Au", "Au", "Au", "Au", "Au", "Au", "Au", "Au", "Au", "Au", "Au", "Au", "Au", "Au", "Au", "Au", "Au", "Au", "Au", "Au", "Au", "Au", "Au", "Au", "Au", "Au", "Au", "Au", "Au", "Au", "Au", "Au", "Au", "Au", "Au", "Au", "Au", "Au", "Au", "Au", "Au", "Au", "Au", "Au", "Au", "Au", "Au", "Au", "Au", "Au", "Au", "Au", "Au", "Au", "Au", "Au", "Au", "Au", "Au", "Au", "Au", "Au", "Au", "Au", "Au", "Au", "Au", "Au", "Au", "Au"], "positions_angstrom": [[-12.5, 0.548, 5.5], [-25.928, 0.548, 5.5], [-5.732, 4.667, 5.714], [-19.16, 4.667, 5.714], [-1.047, 5.444, 6.384], [-14.475, 5.444, 6.384], [-7.574, 2.326, 6.558], [-21.003, 2.326, 6.558], [-11.152, 5.506, 6.522], [-24.58, 5.506, 6.522], [-4.421, 0.019, 6.577], [-17.849, 0.019, 6.577], [-0.87, 3.146, 6.55], [-14.298, 3.146, 6.55], [-7.69, 0.042, 6.486], [-21.118, 0.042, 6.486], [-3.196, 1.364, 6.61], [-16.624, 1.364, 6.61], [-9.814, 4.277, 6.776], [-23.242, 4.277, 6.776], [-10.318, 1.453, 7.332], [-23.746, 1.453, 7.332], [-3.433, 4.195, 7.437], [-16.861, 4.195, 7.437], [-12.398, 2.671, 7.899], [-25.826, 2.671, 7.899], [-5.589, 0.497, 8.012], [-19.017, 0.497, 8.012], [-2.248, 2.703, 7.809], [-15.676, 2.703, 7.809], [-8.956, 2.759, 7.796], [-22.384, 2.759, 7.796], [-12.283, 5.054, 8.016], [-25.711, 5.054, 8.016], [-5.59, 2.873, 7.903], [-19.018, 2.873, 7.903], [-1.051, 1.226, 8.467], [-14.479, 1.226, 8.467], [-7.623, 4.105, 8.588], [-21.051, 4.105, 8.588], [-8.114, 1.268, 8.983], [-21.542, 1.268, 8.983], [-1.228, 4.042, 9.093], [-14.656, 4.042, 9.093], [-10.095, 0.018, 9.54], [-23.523, 0.018, 9.54], [-3.394, 2.343, 9.405], [-16.822, 2.343, 9.405], [-6.724, 0.02, 9.611], [-20.152, 0.02, 9.611], [-0.018, 5.489, 9.59], [-13.446, 5.489, 9.59], [-10.064, 3.145, 9.445], [-23.492, 3.145, 9.445], [-3.258, 5.47, 9.649], [-16.686, 5.47, 9.649], [-12.252, 1.498, 10.022], [-25.68, 1.498, 10.022], [-5.337, 4.251, 10.165], [-18.765, 4.251, 10.165], [-5.857, 1.498, 10.589], [-19.293, 1.505, 10.577], [-12.381, 4.227, 10.692], [-25.802, 4.231, 10.683], [-7.954, 2.724, 11.0], [-21.39, 2.733, 10.985], [-1.137, 0.379, 11.179], [-14.562, 0.365, 11.184], [-11.2, 2.727, 11.096], [-24.628, 2.736, 11.102], [-4.469, 2.773, 11.067], [-17.894, 2.773, 11.056], [-7.802, 5.117, 11.22], [-21.221, 5.128, 11.228], [-1.086, 2.773, 11.152], [-14.507, 2.763, 11.163], [-9.966, 1.297, 11.553], [-23.396, 1.298, 11.541], [-3.092, 4.017, 11.664], [-16.511, 4.012, 11.676], [-3.55, 1.338, 12.066], [-16.996, 1.335, 12.042], [-10.11, 3.983, 12.158], [-23.528, 3.993, 12.169], [-5.607, 0.114, 12.795], [-19.041, 0.141, 12.777], [-12.318, 2.285, 12.742], [-25.729, 2.309, 12.753], [-2.231, 0.012, 12.844], [-15.671, 0.006, 12.841], [-8.934, 5.476, 12.81], [-22.363, 5.509, 12.812], [-5.524, 3.234, 12.747], [-18.95, 3.251, 12.724], [-12.243, 5.384, 12.866], [-25.66, 5.421, 12.844], [-7.799, 1.51, 13.195], [-21.224, 1.55, 13.186], [-0.942, 4.163, 13.296], [-14.385, 4.153, 13.365], [-1.316, 1.512, 13.777], [-14.788, 1.517, 13.724], [-7.915, 4.187, 13.952], [-21.33, 4.253, 13.973], [-3.417, 2.8, 14.164], [-16.854, 2.834, 14.156], [-10.276, 0.398, 14.095], [-23.683, 0.448, 14.104], [-6.765, 2.77, 14.123], [-20.206, 2.831, 14.083], [-0.062, 2.823, 14.263], [-13.495, 2.758, 14.275], [-3.588, 5.089, 14.119], [-17.055, 5.13, 14.108], [-10.038, 2.681, 14.215], [-23.477, 2.73, 14.249], [-5.509, 1.675, 14.892], [-18.967, 1.818, 14.951], [-12.049, 3.737, 14.91], [-25.475, 3.85, 14.858], [-3.472, 4.628, 17.092], [-3.352, 7.365, 17.244], [-6.079, 6.214, 17.039], [-8.778, 4.859, 17.047], [-6.172, 8.989, 17.105], [-8.726, 7.594, 17.115], [-11.462, 6.326, 17.083], [-14.188, 4.86, 17.098], [-11.45, 9.095, 17.139], [-14.079, 7.594, 16.888], [-16.886, 5.942, 17.118], [-19.39, 4.214, 17.187], [-16.652, 8.708, 17.259], [-19.664, 6.938, 17.053], [-22.419, 5.893, 17.066], [-25.012, 4.454, 17.074], [-22.11, 8.651, 17.151], [-25.03, 7.199, 17.17], [-0.807, 5.848, 17.06], [-0.822, 8.592, 16.925], [-1.75, 4.563, 19.479], [-1.693, 7.324, 19.557], [-4.446, 6.016, 19.516], [-7.119, 4.74, 19.482], [-4.433, 8.778, 19.508], [-7.093, 7.479, 19.522], [-9.785, 6.127, 19.49], [-12.458, 4.775, 19.515], [-9.812, 8.884, 19.472], [-12.468, 7.518, 19.477], [-15.15, 6.115, 19.489], [-17.812, 4.594, 19.554], [-15.052, 8.85, 19.556], [-17.882, 7.34, 19.478], [-20.567, 5.909, 19.434], [-23.278, 4.552, 19.465], [-20.537, 8.658, 19.558], [-23.248, 7.314, 19.507], [-25.936, 5.904, 19.515], [-25.944, 8.677, 19.501], [-0.021, 4.625, 21.887], [-0.021, 7.379, 21.887], [-2.706, 6.002, 21.887], [-5.392, 4.625, 21.887], [-2.706, 8.756, 21.887], [-5.392, 7.379, 21.887], [-8.077, 6.002, 21.887], [-10.763, 4.625, 21.887], [-8.077, 8.756, 21.887], [-10.763, 7.379, 21.887], [-13.449, 6.002, 21.887], [-16.134, 4.625, 21.887], [-13.449, 8.756, 21.887], [-16.134, 7.379, 21.887], [-18.82, 6.002, 21.887], [-21.506, 4.625, 21.887], [-18.82, 8.756, 21.887], [-21.506, 7.379, 21.887], [-24.191, 6.002, 21.887], [-24.191, 8.756, 21.887], [-3.601, 4.625, 24.254], [-3.601, 7.379, 24.254], [-6.287, 6.002, 24.254], [-8.973, 4.625, 24.254], [-6.287, 8.756, 24.254], [-8.973, 7.379, 24.254], [-11.658, 6.002, 24.254], [-14.344, 4.625, 24.254], [-11.658, 8.756, 24.254], [-14.344, 7.379, 24.254], [-17.03, 6.002, 24.254], [-19.715, 4.625, 24.254], [-17.03, 8.756, 24.254], [-19.715, 7.379, 24.254], [-22.401, 6.002, 24.254], [-25.086, 4.625, 24.254], [-22.401, 8.756, 24.254], [-25.086, 7.379, 24.254], [-0.916, 6.002, 24.254], [-0.916, 8.756, 24.254]]}, "structure_relaxed_by_DFT": {"cell_angstrom": [[0.0, 5.508, 0.0], [-26.856, 0.0, 0.0], [0.0, 0.0, 29.754]], "elements": ["O", "O", "O", "O", "La", "La", "O", "O", "Ga", "Ga", "Ga", "Ga", "O", "O", "La", "La", "O", "O", "O", "O", "O", "O", "O", "O", "La", "La", "O", "O", "Ga", "Ga", "Ga", "Ga", "O", "O", "La", "La", "O", "O", "O", "O", "O", "O", "O", "O", "La", "La", "O", "O", "Ga", "Ga", "Ga", "Ga", "O", "O", "La", "La", "O", "O", "O", "O", "O", "O", "O", "O", "La", "La", "O", "O", "Ga", "Ga", "Ga", "Ga", "O", "O", "La", "La", "O", "O", "O", "O", "O", "O", "O", "O", "La", "La", "O", "O", "Ga", "Ga", "Ga", "Ga", "O", "O", "La", "La", "O", "O", "O", "O", "O", "O", "O", "O", "La", "La", "O", "O", "Ga", "Ga", "Ga", "Ga", "O", "O", "La", "La", "O", "O", "O", "O", "Au", "Au", "Au", "Au", "Au", "Au", "Au", "Au", "Au", "Au", "Au", "Au", "Au", "Au", "Au", "Au", "Au", "Au", "Au", "Au", "Au", "Au", "Au", "Au", "Au", "Au", "Au", "Au", "Au", "Au", "Au", "Au", "Au", "Au", "Au", "Au", "Au", "Au", "Au", "Au", "Au", "Au", "Au", "Au", "Au", "Au", "Au", "Au", "Au", "Au", "Au", "Au", "Au", "Au", "Au", "Au", "Au", "Au", "Au", "Au", "Au", "Au", "Au", "Au", "Au", "Au", "Au", "Au", "Au", "Au", "Au", "Au", "Au", "Au", "Au", "Au", "Au", "Au", "Au", "Au"], "positions_angstrom": [[-12.5, 0.548, 5.5], [-25.928, 0.548, 5.5], [-5.732, 4.667, 5.714], [-19.16, 4.667, 5.714], [-1.047, 5.444, 6.384], [-14.475, 5.444, 6.384], [-7.574, 2.326, 6.558], [-21.003, 2.326, 6.558], [-11.152, 5.506, 6.522], [-24.58, 5.506, 6.522], [-4.421, 0.019, 6.577], [-17.849, 0.019, 6.577], [-0.87, 3.146, 6.55], [-14.298, 3.146, 6.55], [-7.69, 0.042, 6.486], [-21.118, 0.042, 6.486], [-3.196, 1.364, 6.61], [-16.624, 1.364, 6.61], [-9.814, 4.277, 6.776], [-23.242, 4.277, 6.776], [-10.318, 1.453, 7.332], [-23.746, 1.453, 7.332], [-3.433, 4.195, 7.437], [-16.861, 4.195, 7.437], [-12.398, 2.671, 7.899], [-25.826, 2.671, 7.899], [-5.589, 0.497, 8.012], [-19.017, 0.497, 8.012], [-2.248, 2.703, 7.809], [-15.676, 2.703, 7.809], [-8.956, 2.759, 7.796], [-22.384, 2.759, 7.796], [-12.283, 5.054, 8.016], [-25.711, 5.054, 8.016], [-5.59, 2.873, 7.903], [-19.018, 2.873, 7.903], [-1.051, 1.226, 8.467], [-14.479, 1.226, 8.467], [-7.623, 4.105, 8.588], [-21.051, 4.105, 8.588], [-8.114, 1.268, 8.983], [-21.542, 1.268, 8.983], [-1.228, 4.042, 9.093], [-14.656, 4.042, 9.093], [-10.095, 0.018, 9.54], [-23.523, 0.018, 9.54], [-3.394, 2.343, 9.405], [-16.822, 2.343, 9.405], [-6.724, 0.02, 9.611], [-20.152, 0.02, 9.611], [-0.018, 5.489, 9.59], [-13.446, 5.489, 9.59], [-10.064, 3.145, 9.445], [-23.492, 3.145, 9.445], [-3.258, 5.47, 9.649], [-16.686, 5.47, 9.649], [-12.252, 1.498, 10.022], [-25.68, 1.498, 10.022], [-5.337, 4.251, 10.165], [-18.765, 4.251, 10.165], [-5.855, 1.494, 10.582], [-19.289, 1.502, 10.578], [-12.386, 4.226, 10.682], [-25.808, 4.23, 10.68], [-7.931, 2.736, 10.992], [-21.37, 2.746, 10.972], [-1.135, 0.374, 11.171], [-14.562, 0.367, 11.176], [-11.191, 2.736, 11.068], [-24.618, 2.745, 11.078], [-4.466, 2.767, 11.048], [-17.892, 2.774, 11.042], [-7.792, 5.122, 11.224], [-21.217, 5.131, 11.224], [-1.069, 2.762, 11.134], [-14.498, 2.757, 11.144], [-9.957, 1.318, 11.558], [-23.388, 1.318, 11.546], [-3.095, 4.007, 11.674], [-16.514, 4.016, 11.685], [-3.555, 1.319, 12.051], [-16.998, 1.334, 12.036], [-10.113, 4.016, 12.125], [-23.529, 4.026, 12.137], [-5.619, 0.103, 12.77], [-19.05, 0.142, 12.765], [-12.312, 2.293, 12.728], [-25.717, 2.317, 12.748], [-2.224, 0.001, 12.828], [-15.666, 0.013, 12.827], [-8.937, 5.486, 12.798], [-22.364, 5.518, 12.792], [-5.545, 3.232, 12.733], [-18.958, 3.266, 12.713], [-12.253, 5.401, 12.834], [-25.672, 5.437, 12.825], [-7.798, 1.511, 13.195], [-21.216, 1.548, 13.172], [-0.937, 4.156, 13.279], [-14.374, 4.165, 13.347], [-1.295, 1.501, 13.738], [-14.779, 1.532, 13.688], [-7.923, 4.182, 13.95], [-21.338, 4.238, 13.961], [-3.4, 2.78, 14.094], [-16.842, 2.833, 14.1], [-10.279, 0.405, 14.096], [-23.666, 0.46, 14.107], [-6.766, 2.765, 14.133], [-20.202, 2.825, 14.075], [-0.056, 2.826, 14.253], [-13.488, 2.771, 14.253], [-3.567, 5.071, 14.133], [-17.028, 5.141, 14.13], [-10.045, 2.688, 14.137], [-23.476, 2.74, 14.178], [-5.495, 1.614, 14.808], [-18.957, 1.75, 14.86], [-12.04, 3.77, 14.862], [-25.465, 3.89, 14.808], [-3.468, 4.702, 16.874], [-3.388, 7.448, 17.136], [-6.072, 6.292, 16.914], [-8.733, 4.936, 16.87], [-6.121, 9.068, 16.917], [-8.661, 7.684, 16.99], [-11.362, 6.409, 16.953], [-14.24, 4.698, 16.948], [-11.424, 9.18, 17.02], [-14.041, 7.436, 16.761], [-16.92, 5.722, 16.888], [-19.315, 4.1, 16.999], [-16.63, 8.48, 17.164], [-19.681, 6.825, 16.927], [-22.492, 6.075, 16.89], [-24.974, 4.441, 16.952], [-22.047, 8.822, 17.033], [-25.151, 7.186, 16.984], [-0.848, 5.864, 16.876], [-0.854, 8.612, 16.802], [-1.748, 4.552, 19.278], [-1.677, 7.31, 19.375], [-4.426, 6.042, 19.338], [-7.098, 4.78, 19.287], [-4.443, 8.818, 19.337], [-7.064, 7.521, 19.353], [-9.75, 6.156, 19.31], [-12.465, 4.844, 19.323], [-9.802, 8.919, 19.302], [-12.455, 7.576, 19.294], [-15.162, 6.144, 19.26], [-17.799, 4.504, 19.361], [-15.03, 8.881, 19.395], [-17.89, 7.234, 19.302], [-20.605, 5.819, 19.261], [-23.297, 4.625, 19.277], [-20.488, 8.579, 19.368], [-23.266, 7.39, 19.298], [-25.947, 5.895, 19.333], [-25.944, 8.67, 19.326], [-0.02, 4.64, 21.662], [-0.02, 7.394, 21.662], [-2.706, 6.017, 21.662], [-5.391, 4.64, 21.662], [-2.706, 8.771, 21.662], [-5.391, 7.394, 21.662], [-8.077, 6.017, 21.662], [-10.762, 4.64, 21.662], [-8.077, 8.771, 21.662], [-10.762, 7.394, 21.662], [-13.448, 6.017, 21.662], [-16.134, 4.64, 21.662], [-13.448, 8.771, 21.662], [-16.134, 7.394, 21.662], [-18.819, 6.017, 21.662], [-21.505, 4.64, 21.662], [-18.819, 8.771, 21.662], [-21.505, 7.394, 21.662], [-24.191, 6.017, 21.662], [-24.191, 8.771, 21.662], [-3.601, 4.64, 24.029], [-3.601, 7.394, 24.029], [-6.286, 6.017, 24.029], [-8.972, 4.64, 24.029], [-6.286, 8.771, 24.029], [-8.972, 7.394, 24.029], [-11.658, 6.017, 24.029], [-14.343, 4.64, 24.029], [-11.658, 8.771, 24.029], [-14.343, 7.394, 24.029], [-17.029, 6.017, 24.029], [-19.714, 4.64, 24.029], [-17.029, 8.771, 24.029], [-19.714, 7.394, 24.029], [-22.4, 6.017, 24.029], [-25.086, 4.64, 24.029], [-22.4, 8.771, 24.029], [-25.086, 7.394, 24.029], [-0.915, 6.017, 24.029], [-0.915, 8.771, 24.029]]}, "run_times": ["search of a film's placings with PET-MAD (200 atoms): 107 s on 16 vCPUs (Intel Xeon).", "r²SCAN+rVV10 relaxation of a slab, 5 runs (80 to 200 atoms): 110 to 1,537 s each on 16 vCPUs (AMD EPYC).", "r²SCAN+rVV10 levels of a slab (200 atoms): 294 s on 16 vCPUs (AMD EPYC)."]}